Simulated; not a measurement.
{"formula": "Ba0.75Sr2.25GeO", "space_group": "Pnma", "property": "random alloy", "of": {"alloy": "(Ba1-xSrx)3GeO", "x": 0.75}, "method": {"name": "r²SCAN+rVV10 on a special quasirandom cell of 80 atoms, at 0 K and without the entropy of mixing; the gap is HSE06's without spin–orbit coupling, self-consistent on one k-point, plus what a dense mesh adds in the end members, and with degenerate band edges averaged", "program": "The DFT code, and icet 4.0 for the arrangement", "known_error": "In our tests on 27 semiconductors to which it gave under 1 eV, HSE06 missed the measured gap by 0.2 eV on average; in 15 alloys, mostly of tetrahedral semiconductors, its bowing was 0.2 eV off on average."}, "notes": ["The gap with spin–orbit coupling is HSE06's, less the 0.03 eV that the coupling takes from the end members' gaps in r²SCAN+rVV10, in proportion.", "The distances are means over each shared site's 2 nearest atoms.", "Ba is spread evenly over 2 kinds of site, though real atoms may prefer one."], "values": {"band_gap_eV": 0.62, "band_gap_with_spin_orbit_eV": 0.59, "gap_type": "direct", "valence_top_at": "Γ", "conduction_bottom_at": "Γ", "bowing_at_this_x_eV": 0.42, "end_members_gaps_in_this_structure_eV": {"Ba3GeO": 0.58, "Sr3GeO": 0.73}, "mixing_energy_meV_per_atom": 15.7, "interaction_parameter_eV_per_shared_site": 0.139, "formation_energy_eV_per_atom": -1.604, "density_g_per_cm3": 4.83, "volume_Å3_per_atom": 26.71, "volume_above_vegards_law_percent": 0.3, "mean_nearest_neighbour_distances_Å": {"Ba–O": 2.68, "Sr–O": 2.56}}, "structure": {"cell": {"a": 7.23, "b": 10.227, "c": 7.225}, "sites": [[{"Ba": 0.25, "Sr": 0.75}, "4c", 0.0088, 0.25, 0.0612], [{"Ba": 0.25, "Sr": 0.75}, "8d", 0.2226, 0.0317, 0.7222], ["Ge", "4c", 0.4792, 0.25, 0.9949], ["O", "4a", 0, 0, 0]], "relaxed_in": "r²SCAN+rVV10", "starting_structure": "one between the relaxed Ba3GeO and Sr3GeO, both begun in the structure of Ba3GeO, which is a calculated one from the Materials Project"}, "ground_state": {"method": "r²SCAN+rVV10", "program": "dft", "energy_above_hull_meV_per_atom": 25}, "notes_on_the_results": {"notes": ["Among measured and predicted phases the hull is of Sr3GeO (Pnma), Ba2Ge (Pnma) and SrO (Fm-3m), and lies 9 meV per atom below the end members in this structure, from which the mixing energy is taken.", "The structure is the supercell's average, in Ba3GeO's symmetry, and the atoms lie up to 0.18 Å from its sites. A learned potential took the relaxation's first steps, and DFT finished it.", "The formation energy is relative to bcc Ba, fcc Sr (ferromagnetic in r²SCAN+rVV10, unlike the real metal; the moments lower that metal by about 8 meV per Sr atom), diamond Ge and O₂ molecules."]}, "run_times": {"this_property": ["r²SCAN+rVV10 single point, 2 runs (20 atoms): 23 s (72 k-points) and 28 s (3×3×3 k-mesh, spin-polarised) on 4 vCPUs.", "r²SCAN+rVV10 relaxation (20 atoms, 36 k-points, 4 steps): 65 s on 4 vCPUs (Intel Xeon Platinum 8259CL).", "r²SCAN+rVV10 single point with band energies, 6 runs: from 10 s (20 atoms, 36 k-points, bands at 4 k-points) to 3.4 min (80 atoms, 1 k-point, bands at 2 k-points) on 4 vCPUs, summing to 6.2 min.", "The learned potential PET-MAD, first guess at the structure, which DFT may not use (20 atoms): 16 s on 4 vCPUs (AMD EPYC).", "r²SCAN+rVV10 single point, 4 runs (20 atoms): from 15 s (32 k-points) to 33 s (24 k-points, spin-polarised) on 4 vCPUs (AMD EPYC), summing to 98 s.", "r²SCAN+rVV10 single point (20 atoms, 72 k-points): 14 s on 16 vCPUs (AMD EPYC).", "r²SCAN+rVV10 relaxation, 3 runs: from 10 s (20 atoms, 24 k-points, 4 steps) to 1.7 min (80 atoms, 2×2×2 k-mesh, 5 steps) on 16 vCPUs (AMD EPYC), summing to 2.1 min.", "r²SCAN+rVV10 single point with band energies, 2 runs (20 atoms, 54 k-points): 10 s (bands at 5 k-points) and 19 s (bands at 74 k-points) on 16 vCPUs (AMD EPYC).", "The learned potential PET-MAD, relaxations of the shaken end members, with the choice of their supercell (80 atoms): 60 s on 4 vCPUs (AMD EPYC).", "HSE06 single point with band energies, 2 runs (20 atoms, bands at 3 k-points): 37 s (24 k-points) and 68 s (32 k-points) on 32 vCPUs (Intel Xeon).", "HSE06 single point with band energies, 2 runs (20 atoms, 4 k-points, bands at 3 k-points): 98 s to 2.0 min each on 16 vCPUs (Intel Xeon).", "icet and the learned potential PET-MAD, search for a special quasirandom structure, and its relaxation to start DFT from (80 atoms): 42 s on 4 vCPUs (Intel Xeon).", "r²SCAN+rVV10+SOC single point with band energies, 2 runs (20 atoms, 4 k-points, bands at 3 k-points): 62 to 91 s each on 4 vCPUs (Intel Xeon).", "HSE06 single point with unfolded bands, 2 runs (80 atoms, 1 k-point, bands at 1 k-point): 16 to 26 min each on 16 vCPUs.", "Together these used 15 vCPU-hours.", "Its runs, timed or not, include those on its pure end members."]}}